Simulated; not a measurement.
{"formula": "Cs4UNp3Se8", "space_group": "R-3m", "property": "Bader charges", "method": {"name": "r²SCAN+rVV10, with Bader's analysis of the density", "program": "our DFT code", "known_error": "In our tests on over 100 crystals, our DFT code's and VASP's mean charges of an element differed by 0.01 e in the median, and by about 0.3 e at most, in perchlorates, where our DFT code's match a calculation with all the electrons."}, "notes": ["A Bader charge is not an oxidation state: in a salt it's usually smaller, and in an alloy it also counts how the atoms share the space.", "Our own script averages the atoms' charges, and gives any maximum of the density on a bond between two like atoms of a non-metal or metalloid to those atoms.", "Electrons between the atoms, as in an electride, count as an atom's unless the density has a maximum there.", "The values leave out spin–orbit coupling.", "The remaining notes are on the crystal's structure and ground state.", "A partly filled 5f shell has several states in r²SCAN, and a calculation can end in one that is up to 0.1 eV per atom above the lowest, with another gap and another ranking of the magnetic orders.", "The ground state's moments on uranium and neptunium are the spins alone, without the orbital moments that spin–orbit coupling brings. The real moments on uranium and neptunium, and their order, may be quite different, or they may vanish.", "r²SCAN puts the filled 5f levels of uranium and neptunium too high and the empty ones too low, which can close a gap, and then makes its magnetic order unreliable.", "r²SCAN+rVV10 can give a metal moments that are too large, or that the real one lacks, and can choose the wrong order."], "caution": "The crystal's structure or ground state is in some doubt; see the notes after the results.", "structure": {"cell": {"a": 8.663, "c": 25.023}, "sites": [["Cs", "3a", 0, 0, 0], ["Cs", "9e", 0.5, 0, 0], ["U", "3b", 0, 0, 0.5], ["Np", "9d", 0.5, 0, 0.5], ["Se", "6c", 0, 0, 0.2303], ["Se", "18h", 0.1661, 0.8339, 0.5636]], "relaxed_in": "r²SCAN+rVV10", "starting_structure": "a calculated one from the Alexandria database"}, "values": {"mean_charges_e": {"Cs": 0.77, "U": 1.86, "Np": 1.79, "Se": -1.29}, "mean_basin_volumes_Å3": {"Cs": 37.9, "U": 22.9, "Np": 22.7, "Se": 37.4}}, "ground_state": {"method": "r²SCAN+rVV10", "program": "our DFT code", "energy_above_hull_meV_per_atom": 0, "magnetic_order": "ferromagnetic"}, "notes_on_the_results": {"notes": ["The remaining notes are on the crystal's structure and ground state.", "The ground state's bands, in r²SCAN+rVV10, touch or overlap only slightly, and that functional can close a real gap.", "Spin–orbit coupling takes the ground state's density of states at the Fermi level from 0.04 to 0.20 per eV per atom."]}, "run_times": {"this_property": ["Our DFT code, r²SCAN+rVV10 single point with Bader charges (16 atoms, 8×8×8 k-mesh, spin-polarised): 7.6 min on 16 vCPUs (Intel Xeon)."]}}